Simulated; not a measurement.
{"formula": "CuAl2O4", "space_group": "Fd-3m", "property": "relaxed structure and ground state", "method": {"name": "BEEF-vdW", "program": "VASP 6.6.1", "in_general": "The crystal is relaxed with density functional theory in VASP, a plane-wave PAW code, using BEEF-vdW, a nonlocal van der Waals functional that was trained on molecules, solids and surfaces, with spin. DFT starts from a learned potential's guess (PET-MAD or PET-OMat) where that lies near the starting structure, and from the starting structure too where the guess goes far. A few collinear magnetic orders are tried wherever a moment survives, and the relaxation keeps the starting symmetry unless such an order lowers it. All this is at 0 K, for perfectly ordered crystals, without zero-point energy, spin–orbit coupling or a Hubbard U. VASP gives the energies, forces and stresses, and our own optimiser moves the atoms and the cell, with the stress corrected for the finite cutoff.", "caveats": ["The ground state's runs didn't search the filling of the open d or f shell, so a state of lower energy, perhaps with a gap, may have been missed.", "It is calculated as a normal spinel, with all the Cu on the tetrahedral sites. Real samples are partly inverted."]}, "structure": {"origin_choice": 2, "cell": {"a": 8.187}, "sites": [["Cu", "8a", 0.125, 0.125, 0.125], ["Al", "16d", 0.5, 0.5, 0.5], ["O", "32e", 0.2651, 0.2651, 0.2651]], "relaxed_in": "BEEF-vdW", "starting_structure": "a calculated one from the Materials Project", "before_relaxation": {"space_group": "Fd-3m", "origin_choice": 2, "cell": {"a": 8.062}, "sites": [["Cu", "8a", 0.125, 0.125, 0.125], ["Al", "16d", 0.5, 0.5, 0.5], ["O", "32e", 0.2645, 0.2645, 0.2645]]}}, "values": {"volume_Å3_per_atom": 9.8, "density_g_per_cm3": 4.39, "formation_energy_eV_per_atom": -2.259, "band_gap_eV": 0.0, "magnetic_order": "ferromagnetic", "net_spin_moment_μB_per_formula_unit": 1.0, "largest_atomic_spin_moment_μB": 0.61}, "notes_on_the_results": {"notes": ["Relaxed CuAl₂O₄: space group Fd-3m, 14 atoms in the primitive cell, 9.80 Å³ per atom, 4.39 g/cm³", "Neighbours: Cu has 4 O at 1.99 Å [CuO₄ tetrahedron]. Al has 6 O at 1.93 Å [AlO₆ octahedron, angles 82 to 98°]. O has 3 Al at 1.93 Å and 1 Cu at 1.99 Å. The shortest Al–Al distance is 2.89 Å, Cu–Al 3.39 Å and Cu–Cu 3.55 Å.", "Formation energy: −2.259 eV per atom, from fcc Cu (space group Fm-3m), fcc Al (space group Fm-3m) and O₂ molecules.", "Magnetism: ferromagnetic, with a net moment of 1.00 μB per formula unit (μ₀M = 0.170 T). The moments within atomic spheres, whose radii are about 0.4 of each atom's shortest bond and so grow with it, are Cu 0.61, O 0.09 μB.", "This is the lowest state found from 15 collinear starts. On the structure relaxed from parallel spins, rougher runs with fewer k-points give the states these energies in meV per Cu, by the share of Cu–Cu pairs that are opposed: parallel, 0; all at 3.55 Å and all at 6.79 Å, +16.8; 1/4 at 3.55 Å and 7/12 at 6.79 Å, +33; 1/4 at 3.55 Å and 3/4 at 6.79 Å, +35. With the full k-points, and relaxed only where that promised a gain, the best other state lies 20 meV per Cu higher. The list leaves out further states, from +43 up.", "Band gap (BEEF-vdW): none, so it is a metal. The density of states at the Fermi level, averaged over about 0.1 eV, is 0.77 per eV per atom. Its spin polarisation is 100%, in favour of the minority spin. It is a half-metal: the majority spin has a gap of 3.68 eV, with the Fermi level 0.27 eV above the gap's lower edge."]}, "run_times": {"this_calculation": ["VASP, BEEF-vdW single point, 16 runs (14 atoms): from 30 s (5×5×5 k-mesh, light settings) to 1.9 min (7×7×7 k-mesh, spin-polarised) on 16 vCPUs, summing to 16 min.", "VASP, BEEF-vdW single point, 4 runs (spin-polarised, light settings): from 1.9 min (28 atoms, 64 k-points) to 8.7 min (56 atoms, 32 k-points) on 32 vCPUs, summing to 18 min.", "The learned potential PET-OMat, finite-difference Hessian to precondition DFT's relaxation (14 atoms): 11 s on 4 vCPUs (AMD EPYC).", "VASP, BEEF-vdW relaxation (14 atoms, 5×5×5 k-mesh, spin-polarised, 3 steps): 3.1 min on 16 vCPUs (AMD EPYC).", "VASP, BEEF-vdW single point with band energies (14 atoms, 7×7×7 k-mesh, bands at 56 k-points, spin-polarised): 2.6 min on 16 vCPUs (Intel Xeon).", "Together these used 15 vCPU-hours."]}}